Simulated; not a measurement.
{"material": "amorphous Hf₅₀Si₂₃Lu₁₆Al₁₁ oxide", "nominal_atomic_percent": {"Al": 3.84, "Hf": 17.45, "Lu": 5.58, "O": 65.1, "Si": 8.03}, "how_its_cells_were_made": "The learned potential PET-MAD-S 1.6 cooled 6 melts of about 101 atoms (starting temperature 4300 to 4500 K) at 95 to 99 K/ps, with its pressure corrected to DFT's, to 45% of their starting temperature, and then to 300 K in a few ps. VASP, in r²SCAN+rVV10 without spin, then relaxed each glass's atoms and volume at 0 K. Springs kept the hot anions from pairing. So fast a quench leaves more disorder than a real glass has, and the composition may really crystallise or unmix.", "cell": "Number 6 of 6. One cell's values scatter about the glass's.", "atoms_in_the_cell": {"Al": 5, "Hf": 17, "Lu": 5, "O": 65, "Si": 8}, "structure": {"method": "A learned potential's quench, last relaxed in r²SCAN+rVV10 by our DFT code.", "cubic_cell_side_angstrom": 10.992, "positions_angstrom": {"Al": [[3.72, 3.77, 4.93], [6.68, 5.71, 8.73], [1.61, 10.88, 8.09], [9.02, 7.83, 10.05], [4.87, 1.3, 3.64]], "Hf": [[9.57, 9.51, 6.41], [2.76, 2.4, 7.39], [0.99, 10.4, 4.17], [3.63, 9.19, 1.76], [8.18, 2.65, 3.72], [10.02, 1.78, 6.64], [10.86, 8.73, 1.51], [6.52, 3.18, 6.94], [2.82, 3.46, 1.77], [5.82, 4.31, 0.88], [9.82, 5.32, 8.6], [5.97, 9.27, 4.65], [9.84, 10.81, 9.35], [4.8, 6.56, 2.94], [0.55, 2.55, 10.14], [6.32, 1.06, 1.23], [0.48, 4.7, 5.81]], "Lu": [[4.84, 6.63, 6.29], [8.34, 2.73, 9.82], [7.97, 6.6, 3.55], [1.38, 7.58, 8.39], [3.28, 0.87, 10.6]], "O": [[10.18, 2.33, 2.56], [0.03, 9.7, 7.91], [1.61, 9.29, 2.59], [2.55, 6.86, 9.91], [5.84, 5.08, 10.14], [4.17, 5.4, 4.6], [0.45, 5.93, 7.35], [2.25, 3.83, 5.94], [3.18, 7.15, 1.57], [7.92, 0.54, 9.81], [2.54, 10.07, 5.36], [8.2, 1.01, 2.3], [5.73, 5.0, 7.31], [8.21, 6.34, 9.36], [9.96, 7.75, 3.04], [6.11, 10.06, 8.4], [3.69, 2.6, 3.65], [9.18, 7.36, 5.46], [1.94, 3.25, 8.91], [10.06, 9.32, 10.72], [7.28, 8.78, 3.06], [7.99, 2.41, 5.73], [6.19, 7.01, 4.65], [4.51, 2.62, 0.81], [6.28, 7.39, 7.98], [0.94, 0.49, 9.63], [2.01, 4.85, 0.58], [8.38, 4.52, 3.7], [5.46, 8.21, 1.31], [2.76, 7.4, 6.48], [10.21, 0.07, 5.22], [4.22, 4.87, 2.01], [0.23, 8.73, 5.22], [6.27, 2.33, 3.12], [7.23, 2.87, 0.6], [9.93, 1.31, 0.18], [4.59, 2.84, 6.24], [4.35, 8.54, 3.65], [10.13, 4.05, 10.1], [5.59, 0.18, 4.73], [7.02, 10.25, 0.87], [2.57, 9.43, 7.87], [5.42, 0.68, 10.38], [6.41, 1.84, 8.32], [10.48, 10.65, 2.31], [6.51, 5.81, 2.15], [10.51, 7.07, 9.39], [4.64, 0.22, 2.19], [7.44, 9.19, 6.27], [8.97, 0.18, 7.39], [0.4, 6.11, 4.46], [1.77, 2.1, 0.67], [2.96, 9.94, 0.14], [1.12, 1.25, 6.92], [10.07, 1.87, 8.72], [10.64, 2.89, 4.9], [8.46, 8.9, 8.61], [10.15, 3.83, 7.08], [0.76, 7.18, 0.84], [3.26, 0.83, 8.42], [1.36, 3.84, 3.18], [4.77, 8.9, 6.29], [7.85, 4.16, 8.26], [8.18, 7.87, 0.7], [1.37, 1.26, 3.66]], "Si": [[6.99, 8.83, 7.82], [6.43, 0.43, 9.16], [2.16, 6.46, 0.43], [10.52, 7.43, 4.55], [9.72, 0.95, 1.74], [3.15, 8.99, 6.41], [7.0, 8.76, 1.42], [0.49, 2.57, 3.55]]}}, "density": {"method": "The volume that VASP's r²SCAN+rVV10 gave after the learned potential's quench.", "known_error": "It was 4% from the measured density (root mean square) in 45 oxide glasses and dense films.", "g_per_cm3": 6.64}, "thermal_conductivity": {"method": "Calculated by the harmonic theory of Allen and Feldman, in r²SCAN+rVV10 without spin, by our plane-wave PAW DFT code. That relaxed the cell's atoms again at its volume, to 0.003 eV/Å, and found its force constants by perturbation theory, at 500 eV and Γ. They were interpolated to 4×4×4 wavevectors, with the long-ranged forces of the Born charges. A mode's diffusivity sums its couplings to the others by the heat flux, and we gave that sum's delta function a Gaussian's standard deviation of 1.3 meV, which is four spacings of the lower half of the modes. The modes have Bose–Einstein statistics, and the structure is frozen at every temperature. Anharmonicity, the long free paths of sound waves, any electrons' heat and a film's interfaces are left out.", "known_error": "It usually reads low, and it failed its check on films. For about 55 bulk oxide glasses at room temperature, it gave a median 0.8 of the measured value, and 0.65 to 1.1 for eight in ten. About a quarter of those were measured as diffusivities, which we multiplied by our own heat capacities. For 19 oxide and nitride films the median was 0.8 too, but that range was 0.5 to 1.6, and it predicted the changes between one laboratory's films no better than assuming none. In–Zn and In–Ga–Zn oxides read 0.45 to 0.75, and no oxide of Hf or Zr could be checked. Other temperatures are nearly unchecked, and the cold values can be much lower still, as Si₃N₄'s was at 100 K.", "at_300_k_w_per_m_k": 0.593, "along_x_y_and_z_at_300_k_w_per_m_k": [0.547, 0.662, 0.57], "by_temperature_w_per_m_k": {"100 K": 0.301, "150 K": 0.406, "200 K": 0.487, "250 K": 0.548, "300 K": 0.593, "400 K": 0.653, "500 K": 0.688, "600 K": 0.71}}, "dielectric_response": {"method": "Perturbation theory in r²SCAN+rVV10 by our DFT code, on a shifted 2×2×2 mesh, with the ions' part from the harmonic modes at Γ. One soft mode can dominate that part in a cell.", "known_error": "These weren't themselves checked against measurements. In 356 oxide cells both constants were a median 2% above those of a method in VASP, whose static constant erred by about 25% against measured oxides. That one was 1.6 to 1.8 times too high for five of nine films with much La or Zr, and only 0.4 to 0.6 of the four highest measured constants, those of Nb₂O₅, SrTa₂O₆, LaLuO₃ and a bismuth borate.", "electronic_dielectric_constant": 3.38, "static_dielectric_constant": 10.7, "mean_born_charges_e": {"Al": 2.88, "Hf": 4.54, "Lu": 3.58, "O": -2.11, "Si": 3.45}}, "run_times": ["r²SCAN+rVV10 relaxation, perturbation theory with a field and Allen–Feldman sums in our DFT code (100 atoms): 722 s on 16 vCPUs (AMD EPYC)."]}